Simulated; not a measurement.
{"formula": "ScMgRhCu", "space_group": "F-43m", "property": "relaxed structure and formation energy", "method": {"name": "r²SCAN", "program": "dft", "known_error": "On alloys and other crystals with few anions or none in our tests, it missed measured formation enthalpies by 0.05 eV per atom and volumes by 1.5% on average. Its competing phases and elements may have used any of our builds. Put on one zero, their energies agreed within 0.13 meV per atom in nine of ten, but about one magnetic run in fifty ended in another state."}, "notes": ["A learned potential took the relaxation's first steps, and DFT finished it. No distortion of lower symmetry was looked for, except any that an order of spins or orbitals brings, so the crystal may be unstable against one.", "The hull is built from a list of measured and predicted phases of these elements, in the same method. Most of those were relaxed by a learned potential and then loosely by DFT, which in a few left the potential's cell as it was.", "In our tests the cohesive energies of 22 transition metals missed by 0.4 eV per atom on average, and a compound carries its elements' errors in proportion.", "The states at the Fermi level are averaged over about 0.1 eV.", "The formation energy is relative to hcp Sc (ferromagnetic in r²SCAN, unlike the real metal; the moments lower that metal by about 40 meV per Sc atom), hcp Mg, fcc Rh and fcc Cu.", "Our list of phases has no other structure of this formula, so none was compared."], "values": {"formation_energy_eV_per_atom": -0.495, "energy_above_hull_meV_per_atom": 98, "cohesive_energy_eV_per_atom": 4.26, "band_gap_eV": 0.0, "states_at_fermi_level_per_eV_per_atom": 0.66, "unenhanced_sommerfeld_coefficient_mJ_per_K2_per_mol_of_atoms": 1.56, "density_g_per_cm3": 6.17, "volume_Å3_per_atom": 15.87, "magnetic_order": "none", "dimensions_of_bonding": 3, "is_polar": false, "nearest_neighbours_Å": {"Mg–Rh": 2.74, "Sc–Cu": 2.74, "Sc–Rh": 2.74}, "neighbours": {"Sc": "4 Rh at 2.74 Å, 4 Cu at 2.74 Å and 6 Mg at 3.17 Å", "Mg": "4 Rh at 2.74 Å, 4 Cu at 2.74 Å and 6 Sc at 3.17 Å", "Rh": "4 Mg at 2.74 Å, 4 Sc at 2.74 Å and 6 Cu at 3.17 Å", "Cu": "4 Sc at 2.74 Å, 4 Mg at 2.74 Å and 6 Rh at 3.17 Å"}, "lowest_mixture_of_other_formulas": [{"formula": "ScRh", "space_group": "Pm-3m", "share_of_atoms": 0.5, "formation_energy_eV_per_atom": -1.075, "structure_is_from": "the Materials Project"}, {"formula": "MgCu2", "space_group": "Fd-3m", "share_of_atoms": 0.25, "formation_energy_eV_per_atom": -0.126, "structure_is_from": "the Materials Project"}, {"formula": "Mg2Cu", "space_group": "Fddd", "share_of_atoms": 0.25, "formation_energy_eV_per_atom": -0.095, "structure_is_from": "the Materials Project"}], "energy_above_that_mixture_meV_per_atom": 98}, "structure": {"cell": {"a": 6.332}, "sites": [["Sc", "4a", 0, 0, 0], ["Mg", "4b", 0.5, 0.5, 0.5], ["Rh", "4c", 0.25, 0.25, 0.25], ["Cu", "4d", 0.75, 0.75, 0.75]], "relaxed_in": "r²SCAN", "before_relaxation": {"source": "a calculated one from the Alexandria database", "space_group": "F-43m", "cell": {"a": 6.392}, "sites": [["Sc", "4a", 0, 0, 0], ["Mg", "4b", 0.5, 0.5, 0.5], ["Rh", "4c", 0.25, 0.25, 0.25], ["Cu", "4d", 0.75, 0.75, 0.75]]}}, "notes_on_the_results": {"notes": ["No lower state came from starting with parallel or opposed spins."]}, "run_times": {"relaxation_and_ground_state": ["The learned potential PET-MAD, first guess at the structure, which DFT may not use (4 atoms): 10 s on 4 vCPUs (AMD EPYC).", "r²SCAN single point, 7 runs: from 7 s (4 atoms, 8×8×8 k-mesh, spin-polarised, light settings) to 29 s (8 atoms, 256 k-points, spin-polarised, light settings) on 4 vCPUs (Intel Xeon), summing to 96 s.", "r²SCAN relaxation, 2 runs (4 atoms, 4 steps): 13 s (9×9×9 k-mesh) and 19 s (15×15×15 k-mesh) on 4 vCPUs (Intel Xeon).", "r²SCAN single point with band energies (4 atoms, 9×9×9 k-mesh, bands at 132 k-points): 14 s on 4 vCPUs (Intel Xeon).", "Together these used 10 vCPU-minutes."]}}